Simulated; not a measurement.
{"formula": "Hf2ZnGa", "space_group": "P4/mmm", "property": "relaxed structure and formation energy", "method": {"name": "r²SCAN", "program": "dft", "known_error": "On alloys and other crystals with few anions or none in our tests, it missed measured formation enthalpies by 0.05 eV per atom and volumes by 1.5% on average. Its competing phases and elements may have used any of our builds. Put on one zero, their energies agreed within 0.13 meV per atom in nine of ten, but about one magnetic run in fifty ended in another state."}, "notes": ["A learned potential took the relaxation's first steps, and DFT finished it. No distortion of lower symmetry was looked for, except any that an order of spins or orbitals brings, so the crystal may be unstable against one.", "The values with spin–orbit coupling rest on a further run, with no atom moved. All the others leave it out.", "The hull is built from a list of measured and predicted phases of these elements, in the same method. Most of those were relaxed by a learned potential and then loosely by DFT, which in a few left the potential's cell as it was.", "In our tests the cohesive energies of 22 transition metals missed by 0.4 eV per atom on average, and a compound carries its elements' errors in proportion.", "The states at the Fermi level are averaged over about 0.1 eV.", "The formation energy is relative to hcp Hf, hcp Zn and α-Ga.", "Our list of phases has no other structure of this formula, so none was compared."], "values": {"formation_energy_eV_per_atom": -0.339, "energy_above_hull_meV_per_atom": 101, "cohesive_energy_eV_per_atom": 4.6, "band_gap_eV": 0.0, "states_at_fermi_level_per_eV_per_atom": 0.63, "unenhanced_sommerfeld_coefficient_mJ_per_K2_per_mol_of_atoms": 1.49, "density_g_per_cm3": 11.44, "volume_Å3_per_atom": 17.85, "magnetic_order": "none", "formation_energy_with_spin_orbit_eV_per_atom": -0.337, "band_gap_with_spin_orbit_eV": 0.0, "states_at_fermi_level_with_spin_orbit_per_eV_per_atom": 0.63, "dimensions_of_bonding": 3, "is_polar": false, "nearest_neighbours_Å": {"Hf–Ga": 2.89, "Hf–Zn": 2.89}, "neighbours": {"Hf": "4 Zn at 2.89 Å, 4 Ga at 2.89 Å and 4 Hf at 3.03 Å [cuboctahedron]", "Zn": "8 Hf at 2.89 Å and 4 Ga at 3.03 Å [cuboctahedron]", "Ga": "8 Hf at 2.89 Å and 4 Zn at 3.03 Å [cuboctahedron]"}, "shortest_distances_of_other_pairs_Å": {"Zn–Zn": 3.88, "Ga–Ga": 3.88}, "lowest_mixture_of_other_formulas": [{"formula": "Hf5Ga3", "space_group": "P6_3/mcm", "share_of_atoms": 0.5, "formation_energy_eV_per_atom": -0.513, "structure_is_from": "the Materials Project"}, {"formula": "HfZn2", "space_group": "Fd-3m", "share_of_atoms": 0.375, "formation_energy_eV_per_atom": -0.288, "structure_is_from": "the Materials Project"}, {"formula": "HfGa", "space_group": "I4_1/amd", "share_of_atoms": 0.125, "formation_energy_eV_per_atom": -0.604, "structure_is_by_analogy": true}], "energy_above_that_mixture_meV_per_atom": 101}, "structure": {"cell": {"a": 4.287, "c": 3.885}, "sites": [["Hf", "2e", 0, 0.5, 0.5], ["Zn", "1a", 0, 0, 0], ["Ga", "1c", 0.5, 0.5, 0]], "relaxed_in": "r²SCAN", "before_relaxation": {"source": "a calculated one from the Alexandria database", "space_group": "P4/mmm", "cell": {"a": 4.326, "c": 3.9}, "sites": [["Hf", "2e", 0, 0.5, 0.5], ["Zn", "1a", 0, 0, 0], ["Ga", "1c", 0.5, 0.5, 0]]}}, "notes_on_the_results": {"notes": ["The HfGa in the mixture lies 29 meV per atom below a measured form, which is in space group Pbcm (COD 1522450).", "No lower state came from starting with parallel or opposed spins. The first, coarse run had moments, which died in the relaxation."]}, "run_times": {"relaxation_and_ground_state": ["The learned potential PET-MAD, first guess at the structure, which DFT may not use (4 atoms): 17 s on 4 vCPUs (AMD EPYC).", "r²SCAN single point, 10 runs: from 8 s (4 atoms, 432 k-points, light settings) to 23 s (8 atoms, 216 k-points, spin-polarised, light settings) on 4 vCPUs (Intel Xeon), summing to 2.5 min.", "r²SCAN relaxation, 2 runs (4 atoms, 588 k-points, spin-polarised, 5 steps): 21 to 42 s each on 4 vCPUs (Intel Xeon).", "r²SCAN relaxation (4 atoms, 2,904 k-points, 5 steps): 14 s on 16 vCPUs (Intel Xeon).", "r²SCAN single point with band energies (4 atoms, 600 k-points, bands at 283 k-points): 18 s on 4 vCPUs (Intel Xeon).", "r²SCAN single point with density of states (4 atoms, 2,000 k-points): 22 s on 4 vCPUs (Intel Xeon).", "r²SCAN+SOC single point with density of states (4 atoms, 2,000 k-points): 20 s on 16 vCPUs (Intel Xeon).", "Together these used 27 vCPU-minutes."]}}